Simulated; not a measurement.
{"material": "Mo₂N on c-BN(110)", "family": "contacts to nitride semiconductors", "design": {"semiconductor": "c-BN", "face": "(110)", "contact": "Mo2N"}, "name": "Mo₂N on c-BN(110)", "semiconductor": "c-BN", "semiconductor_face": "(110)", "contact": "Mo2N", "contact_structure": "relaxed from COD 1541975", "contact_space_group": "I4_1/amd", "spin": "none, so any magnetic order is left out", "terminating_element": null, "segregated_element": null, "method": "Periodic cells of alternating semiconductor and contact, each with two interfaces and its own orientation of the contact, which takes the strain. The learned potential PET-MAD chose each cell's endings and arrangement. Our DFT code then relaxed all but the semiconductor's middle in r²SCAN (PAW, 480 eV). A barrier joins r²SCAN's Fermi level to the bulk's HSE06 band edges through the electrostatic potential in that middle, with spin–orbit coupling in the valence edge. It and the interface energy are means of the cell's two interfaces. The interface energy is against the bulk semiconductor and the strained contact, whose strain energy is the learned potential's, at the chemical potentials given, which are in the middle of any range that is left free, and against the pure element for any added atoms. That with no reservoir has each cell at the potentials that favour it least, of those that the two crystals allow. A relaxation has settled once its forces are under 0.12 eV/Å and the next step promises under 0.03 eV, or once they are under 0.35 eV/Å and two steps have gained under 0.03 eV.", "check_against_measurements": {"summary": "This method failed its comparison with measurements on such contacts. Against published electron barriers of 13 contacts on GaN and AlN, it was 1.16 eV off (root mean square), though studies of n-type and p-type layers differ by more than that among themselves. Within one study, the difference between two contacts was 1.00 eV off, which is worse than the 0.42 eV of predicting none. AlGaN₂, BN, most compounds and interface energies are unchecked. That comparison came before the search was made to favour stoichiometric faces, and a rerun of most of its cases was still worse than predicting none. The calculated gaps of GaN and AlN are 3.15 and 5.61 eV, against a measured 3.43 (Liu et al., MRS Proceedings) and 6.02 (Physical Review B 82, 075208, 2010). So these values are this method's, and aren't known to be a real contact's.", "properties": {}}, "notes": ["every interface is clean and at 0 K; the search lets the outer 3 to 4 Å of each crystal mix, which for a reactive metal can take up most or all of the contact, as that may be only 11 Å thick", "the search is short and can miss the lowest arrangement, and the barriers have no image lowering or band bending", "the k-mesh is shifted to leave out the zone's centre, so states at a band's very edge aren't sampled; a negative barrier means that the Fermi level lies in the band, and its size is rough", "VASP supplied the band edges' small steps from the k-mesh to the true extrema, and the spin–orbit shift"], "caution": "Some of these results are doubtful; see the notes after them.", "electron_barrier_eV": 3.18, "hole_barrier_eV": 2.6, "hse06_band_gap_eV": 5.78, "interface_energy_J_per_m2": 3.33, "interface_energy_with_no_reservoir_J_per_m2": 3.58, "values_are": "means over the cells", "cells_without_a_result": 0, "barrier_standard_error_eV": 0.18, "barrier_standard_error_is": "from the difference between a cell's two interfaces", "chemical_potentials_against_the_elements_eV": {"B": -2.16, "N": -0.48, "Mo": -0.24}, "cells": [{"contact_face": "(101)", "contact_strains_percent": [-1.6, -2.0], "area_angstrom2": 55.4, "formula": "B72Mo42N97", "electron_barrier_eV": 2.87, "hole_barrier_eV": 2.91, "interface_energy_J_per_m2": 3.63, "rough_electron_barriers_at_the_semiconductors_upper_and_lower_faces_from_the_field_in_its_middle_eV": [2.64, 3.11], "k_mesh": [4, 4, 1], "largest_force_eV_per_angstrom": 0.206, "relaxation_settled": true, "thickest_mixed_layer_angstrom": 0.0, "contact_atoms": 66, "contact_atoms_over_3.6_angstrom_from_the_semiconductors": 41, "structure_from_the_learned_potential": {"lattice_angstrom": [[2.555, 7.227, 0.0], [-7.665, 0.0, 0.0], [0.765, -2.541, 30.641]], "species": ["Mo", "Mo", "Mo", "Mo", "Mo", "Mo", "Mo", "Mo", "N", "N", "N", "Mo", "N", "N", "Mo", "Mo", "Mo", "N", "B", "N", "N", "N", "N", "N", "N", "B", "B", "B", "B", "B", "N", "N", "B", "B", "B", "B", "N", "B", "N", "N", "B", "N", "B", "N", "N", "N", "N", "N", "N", "B", "B", "B", "B", "B", "N", "N", "N", "N", "N", "N", "B", "B", "B", "B", "B", "B", "N", "N", "N", "N", "N", "N", "B", "B", "B", "B", "B", "B", "N", "N", "N", "N", "N", "N", "B", "B", "B", "B", "B", "B", "N", "N", "N", "N", "N", "N", "B", "B", "B", "B", "B", "B", "N", "N", "N", "N", "N", "N", "B", "B", "B", "B", "B", "B", "N", "N", "N", "N", "N", "N", "B", "B", "B", "B", "B", "B", "N", "B", "B", "B", "B", "N", "N", "B", "N", "N", "N", "B", "N", "B", "N", "N", "N", "B", "B", "N", "B", "B", "N", "B", "B", "B", "B", "B", "B", "N", "N", "N", "N", "N", "B", "N", "N", "N", "Mo", "Mo", "N", "N", "Mo", "Mo", "N", "N", "N", "Mo", "Mo", "Mo", "Mo", "Mo", "Mo", "Mo", "Mo", "Mo", "Mo", "Mo", "N", "N", "N", "N", "N", "N", "Mo", "Mo", "Mo", "Mo", "Mo", "Mo", "Mo", "Mo", "Mo", "Mo", "Mo", "Mo", "N", "N", "N", "N", "N", "N", "Mo", "Mo", "Mo"], "cartesian_positions_angstrom": [[0.825, 6.628, -11.714], [-2.644, 4.262, -11.749], [-6.033, 1.816, -11.633], [-5.236, 4.441, -10.9], [-2.004, 6.885, -10.891], [-0.964, 1.843, -10.688], [-0.245, 4.491, -10.076], [-3.7, 2.17, -10.054], [-2.015, 3.383, -9.978], [1.432, 5.769, -9.792], [-5.484, 1.012, -9.695], [-4.74, 7.179, -9.568], [-1.4, 5.953, -9.262], [-4.608, 3.754, -9.154], [0.17, 7.149, -9.145], [-6.241, 2.649, -8.85], [-2.79, 4.731, -8.656], [-1.042, 1.25, -8.563], [-1.213, 1.945, -7.2], [-2.572, 2.785, -7.086], [0.0, 6.238, -7.066], [-5.12, 6.254, -7.038], [0.075, 2.736, -6.999], [-2.59, 6.219, -6.972], [-5.138, 2.644, -6.926], [-1.316, 5.479, -6.89], [-3.868, 5.457, -6.868], [-3.811, 2.018, -6.836], [1.285, 5.586, -6.788], [-6.394, 1.895, -6.776], [-1.274, 0.915, -5.82], [-3.82, 0.894, -5.824], [-2.534, 0.023, -5.789], [-5.116, -0.02, -5.784], [-0.024, -0.002, -5.774], [0.013, 3.622, -5.749], [-6.402, 0.844, -5.746], [-2.551, 3.608, -5.735], [1.281, 4.516, -5.744], [-1.268, 4.489, -5.735], [-5.118, 3.626, -5.708], [-3.85, 4.48, -5.696], [-1.272, 1.8, -4.486], [0.003, 6.343, -4.484], [0.003, 2.705, -4.472], [-2.549, 6.324, -4.475], [-2.552, 2.696, -4.472], [-5.118, 6.322, -4.468], [-5.112, 2.699, -4.46], [-1.27, 5.427, -4.449], [-3.829, 1.806, -4.444], [-3.832, 5.42, -4.439], [-6.392, 1.802, -4.429], [1.274, 5.44, -4.427], [-1.278, 4.517, -3.194], [-3.832, 0.903, -3.194], [1.278, 4.517, -3.194], [-1.278, 0.903, -3.194], [-3.832, 4.517, -3.194], [-6.387, 0.903, -3.194], [-2.555, 0.0, -3.194], [-2.555, 3.613, -3.194], [-7.665, 0.0, -3.194], [0.0, 3.613, -3.194], [-5.11, 0.0, -3.194], [-5.11, 3.613, -3.194], [0.0, 6.323, -1.916], [-2.555, 2.71, -1.916], [-5.11, 6.323, -1.916], [0.0, 2.71, -1.916], [-2.555, 6.323, -1.916], [-5.11, 2.71, -1.916], [-1.278, 1.807, -1.916], [-1.278, 5.42, -1.916], [-6.387, 1.807, -1.916], [1.278, 5.42, -1.916], [-3.832, 1.807, -1.916], [-3.832, 5.42, -1.916], [-1.278, 0.903, -0.639], [-1.278, 4.517, -0.639], [-6.387, 0.903, -0.639], [1.278, 4.517, -0.639], [-3.832, 0.903, -0.639], [-3.832, 4.517, -0.639], [0.0, 3.613, -0.639], [0.0, 7.227, -0.639], [-5.11, 3.613, -0.639], [-5.11, 7.227, -0.639], [-2.555, 3.613, -0.639], [-2.555, 7.227, -0.639], [0.0, 2.71, 0.639], [0.0, 6.323, 0.639], [-5.11, 2.71, 0.639], [-5.11, 6.323, 0.639], [-2.555, 2.71, 0.639], [-2.555, 6.323, 0.639], [1.278, 5.42, 0.639], [-1.278, 1.807, 0.639], [-3.832, 5.42, 0.639], [-6.387, 1.807, 0.639], [-1.278, 5.42, 0.639], [-3.832, 1.807, 0.639], [1.278, 4.517, 1.916], [-1.278, 0.903, 1.916], [-3.832, 4.517, 1.916], [-6.387, 0.903, 1.916], [-1.278, 4.517, 1.916], [-3.832, 0.903, 1.916], [-7.665, 0.0, 1.916], [0.0, 3.613, 1.916], [-5.11, 0.0, 1.916], [-5.11, 3.613, 1.916], [-2.555, 0.0, 1.916], [-2.555, 3.613, 1.916], [-5.11, 6.323, 3.194], [0.0, 2.71, 3.194], [-2.555, 6.323, 3.194], [-5.11, 2.71, 3.194], [0.0, 6.323, 3.194], [-2.555, 2.71, 3.194], [-6.387, 1.807, 3.194], [1.278, 5.42, 3.194], [-3.832, 1.807, 3.194], [-3.832, 5.42, 3.194], [-1.278, 1.807, 3.194], [-1.278, 5.42, 3.194], [-3.837, 0.906, 4.441], [-2.564, 0.003, 4.436], [-2.556, 3.62, 4.436], [-5.119, 0.005, 4.435], [0.003, 3.619, 4.445], [-1.274, 4.517, 4.467], [-3.837, 4.514, 4.458], [-0.004, 0.005, 4.452], [-6.399, 0.909, 4.481], [1.276, 4.511, 4.485], [-1.285, 0.906, 4.485], [-5.112, 3.606, 4.47], [-2.559, 6.297, 5.744], [-3.848, 1.818, 5.733], [0.002, 6.3, 5.771], [-2.554, 2.691, 5.765], [-5.119, 2.686, 5.765], [-1.283, 5.424, 5.756], [-1.291, 1.824, 5.768], [-5.13, 6.301, 5.794], [-3.841, 5.398, 5.774], [-6.382, 1.82, 5.782], [-0.012, 2.682, 5.803], [1.276, 5.406, 5.798], [-5.105, 0.156, 6.771], [-2.575, 0.172, 6.765], [-2.574, 3.816, 6.79], [-0.004, 0.166, 6.82], [-0.026, 3.802, 6.819], [-3.833, 0.834, 6.909], [-3.818, 4.474, 6.967], [-1.296, 4.486, 7.005], [-6.385, 0.802, 7.033], [1.254, 4.469, 7.047], [-5.077, 3.62, 7.07], [-1.307, 0.836, 7.123], [-5.118, 2.933, 8.437], [-0.28, 3.051, 9.293], [1.455, 4.234, 9.348], [-1.939, 1.809, 9.334], [-3.676, 0.578, 9.361], [-4.58, 5.56, 9.388], [-2.895, 6.725, 9.487], [-4.685, 2.129, 10.173], [-2.955, 3.293, 10.194], [0.333, 5.801, 10.177], [-6.454, 0.954, 10.247], [-1.283, 4.532, 10.323], [2.03, 6.981, 10.392], [0.209, 2.395, 11.174], [-3.994, 4.732, 11.164], [-0.638, 7.187, 11.23], [-2.448, 2.522, 12.095], [0.953, 4.908, 12.059], [-5.818, 0.069, 12.087], [-0.821, 0.236, 12.968], [-5.074, 2.63, 13.003], [-1.666, 5.041, 12.957], [-3.481, 3.998, 13.148], [-0.052, 6.36, 13.208], [-6.866, 1.548, 13.168], [-2.732, 6.539, 13.972], [-1.86, 1.698, 14.021], [-6.15, 4.152, 13.946], [-4.518, 5.463, 14.199], [-3.666, 0.642, 14.184], [-0.255, 3.04, 14.196], [-2.918, 3.178, 15.042], [0.52, 5.579, 15.084], [-6.304, 0.765, 15.076], [-1.374, 1.026, 15.996], [-5.645, 3.435, 15.908], [-2.255, 5.847, 15.934], [-4.884, 5.974, 16.832], [-4.019, 1.138, 16.822], [-0.614, 3.562, 16.815], [-2.446, 2.535, 16.967], [1.006, 4.871, 17.053], [-3.254, 7.278, 17.061], [-1.702, 5.085, 17.797], [-0.794, 0.19, 17.937], [-5.09, 2.651, 17.756], [-3.466, 3.958, 18.074], [-0.055, 6.38, 18.052], [-6.862, 1.552, 18.046]]}, "structure_relaxed_in_r2scan": {"lattice_angstrom": [[2.555, 7.227, 0.0], [-7.665, 0.0, 0.0], [0.841, -2.71, 30.659]], "species": ["Mo", "Mo", "Mo", "Mo", "Mo", "Mo", "Mo", "Mo", "N", "N", "N", "Mo", "N", "N", "Mo", "Mo", "Mo", "N", "B", "N", "N", "N", "N", "N", "N", "B", "B", "B", "B", "B", "N", "N", "B", "B", "B", "B", "N", "B", "N", "N", "B", "N", "B", "N", "N", "N", "N", "N", "N", "B", "B", "B", "B", "B", "N", "N", "N", "N", "N", "N", "B", "B", "B", "B", "B", "B", "N", "N", "N", "N", "N", "N", "B", "B", "B", "B", "B", "B", "N", "N", "N", "N", "N", "N", "B", "B", "B", "B", "B", "B", "N", "N", "N", "N", "N", "N", "B", "B", "B", "B", "B", "B", "N", "N", "N", "N", "N", "N", "B", "B", "B", "B", "B", "B", "N", "N", "N", "N", "N", "N", "B", "B", "B", "B", "B", "B", "N", "B", "B", "B", "B", "N", "N", "B", "N", "N", "N", "B", "N", "B", "N", "N", "N", "B", "B", "N", "B", "B", "N", "B", "B", "B", "B", "B", "B", "N", "N", "N", "N", "N", "B", "N", "N", "N", "Mo", "Mo", "N", "N", "Mo", "Mo", "N", "N", "N", "Mo", "Mo", "Mo", "Mo", "Mo", "Mo", "Mo", "Mo", "Mo", "Mo", "Mo", "N", "N", "N", "N", "N", "N", "Mo", "Mo", "Mo", "Mo", "Mo", "Mo", "Mo", "Mo", "Mo", "Mo", "Mo", "Mo", "N", "N", "N", "N", "N", "N", "Mo", "Mo", "Mo"], "cartesian_positions_angstrom": [[0.65, 6.74, -11.699], [-2.732, 4.35, -11.732], [-6.144, 1.977, -11.637], [-5.286, 4.484, -10.911], [-2.009, 6.877, -10.926], [-1.08, 1.941, -10.704], [-0.311, 4.573, -10.065], [-3.805, 2.228, -10.008], [-2.08, 3.46, -9.95], [1.368, 5.876, -9.857], [-5.57, 1.092, -9.818], [-4.8, 7.297, -9.54], [-1.455, 6.034, -9.25], [-4.747, 3.839, -9.133], [0.078, 7.274, -9.106], [-6.356, 2.737, -8.832], [-2.892, 4.802, -8.719], [-1.093, 1.302, -8.545], [-1.234, 1.992, -7.186], [-2.562, 2.813, -7.058], [0.004, 6.262, -7.051], [-5.121, 6.259, -7.047], [0.078, 2.742, -6.975], [-2.589, 6.204, -6.975], [-5.145, 2.635, -6.956], [-1.297, 5.513, -6.854], [-3.872, 5.458, -6.85], [-3.801, 1.943, -7.01], [1.284, 5.588, -6.803], [-6.391, 1.884, -6.783], [-1.274, 0.924, -5.817], [-3.819, 0.899, -5.81], [-2.539, 0.044, -5.797], [-5.111, -0.005, -5.795], [-0.029, 0.007, -5.794], [0.016, 3.64, -5.753], [-6.403, 0.845, -5.746], [-2.554, 3.623, -5.766], [1.284, 4.526, -5.742], [-1.262, 4.511, -5.734], [-5.115, 3.614, -5.748], [-3.854, 4.486, -5.694], [-1.284, 1.808, -4.503], [0.004, 6.34, -4.474], [0.001, 2.708, -4.467], [-2.548, 6.33, -4.471], [-2.556, 2.711, -4.476], [-5.116, 6.331, -4.465], [-5.115, 2.7, -4.463], [-1.272, 5.433, -4.456], [-3.827, 1.808, -4.48], [-3.836, 5.422, -4.452], [-6.392, 1.804, -4.446], [1.281, 5.443, -4.443], [-1.278, 4.517, -3.194], [-3.832, 0.903, -3.194], [1.278, 4.517, -3.194], [-1.278, 0.903, -3.194], [-3.832, 4.517, -3.194], [-6.387, 0.903, -3.194], [-2.555, 0.0, -3.194], [-2.555, 3.613, -3.194], [-7.665, 0.0, -3.194], [0.0, 3.613, -3.194], [-5.11, 0.0, -3.194], [-5.11, 3.613, -3.194], [0.0, 6.323, -1.916], [-2.555, 2.71, -1.916], [-5.11, 6.323, -1.916], [0.0, 2.71, -1.916], [-2.555, 6.323, -1.916], [-5.11, 2.71, -1.916], [-1.278, 1.807, -1.916], [-1.278, 5.42, -1.916], [-6.387, 1.807, -1.916], [1.278, 5.42, -1.916], [-3.832, 1.807, -1.916], [-3.832, 5.42, -1.916], [-1.278, 0.903, -0.639], [-1.278, 4.517, -0.639], [-6.387, 0.903, -0.639], [1.278, 4.517, -0.639], [-3.832, 0.903, -0.639], [-3.832, 4.517, -0.639], [0.0, 3.613, -0.639], [0.0, 7.227, -0.639], [-5.11, 3.613, -0.639], [-5.11, 7.227, -0.639], [-2.555, 3.613, -0.639], [-2.555, 7.227, -0.639], [0.0, 2.71, 0.639], [0.0, 6.323, 0.639], [-5.11, 2.71, 0.639], [-5.11, 6.323, 0.639], [-2.555, 2.71, 0.639], [-2.555, 6.323, 0.639], [1.278, 5.42, 0.639], [-1.278, 1.807, 0.639], [-3.832, 5.42, 0.639], [-6.387, 1.807, 0.639], [-1.278, 5.42, 0.639], [-3.832, 1.807, 0.639], [1.278, 4.517, 1.916], [-1.278, 0.903, 1.916], [-3.832, 4.517, 1.916], [-6.387, 0.903, 1.916], [-1.278, 4.517, 1.916], [-3.832, 0.903, 1.916], [-7.665, 0.0, 1.916], [0.0, 3.613, 1.916], [-5.11, 0.0, 1.916], [-5.11, 3.613, 1.916], [-2.555, 0.0, 1.916], [-2.555, 3.613, 1.916], [-5.11, 6.323, 3.194], [0.0, 2.71, 3.194], [-2.555, 6.323, 3.194], [-5.11, 2.71, 3.194], [0.0, 6.323, 3.194], [-2.555, 2.71, 3.194], [-6.387, 1.807, 3.194], [1.278, 5.42, 3.194], [-3.832, 1.807, 3.194], [-3.832, 5.42, 3.194], [-1.278, 1.807, 3.194], [-1.278, 5.42, 3.194], [-3.83, 0.912, 4.442], [-2.557, 0.012, 4.443], [-2.556, 3.629, 4.448], [-5.109, 0.01, 4.446], [0.005, 3.623, 4.458], [-1.272, 4.52, 4.459], [-3.838, 4.521, 4.467], [0.001, 0.004, 4.461], [-6.393, 0.905, 4.479], [1.278, 4.516, 4.482], [-1.274, 0.91, 4.482], [-5.112, 3.607, 4.485], [-2.548, 6.305, 5.742], [-3.84, 1.836, 5.753], [0.004, 6.306, 5.751], [-2.546, 2.707, 5.768], [-5.111, 2.696, 5.767], [-1.28, 5.431, 5.768], [-1.281, 1.834, 5.788], [-5.121, 6.308, 5.783], [-3.83, 5.414, 5.797], [-6.369, 1.826, 5.805], [0.001, 2.692, 5.806], [1.278, 5.419, 5.808], [-5.092, 0.144, 6.8], [-2.577, 0.164, 6.764], [-2.556, 3.827, 6.801], [0.001, 0.148, 6.835], [-0.009, 3.805, 6.842], [-3.821, 0.856, 6.905], [-3.8, 4.491, 6.994], [-1.278, 4.496, 7.0], [-6.385, 0.795, 7.049], [1.26, 4.49, 7.034], [-5.077, 3.637, 7.081], [-1.305, 0.834, 7.098], [-5.19, 2.972, 8.44], [-0.423, 3.146, 9.393], [1.41, 4.208, 9.375], [-2.136, 1.774, 9.317], [-3.737, 0.531, 9.338], [-4.734, 5.649, 9.446], [-2.967, 6.777, 9.426], [-4.763, 2.141, 10.22], [-3.043, 3.327, 10.259], [0.27, 5.797, 10.26], [-6.568, 0.961, 10.316], [-1.426, 4.641, 10.397], [1.894, 7.069, 10.462], [0.126, 2.474, 11.219], [-4.157, 4.795, 11.195], [-0.772, 7.225, 11.276], [-2.448, 2.474, 12.081], [0.921, 4.894, 12.105], [-5.894, 0.031, 12.093], [-0.914, 0.242, 13.047], [-5.119, 2.596, 13.009], [-1.737, 5.024, 13.002], [-3.515, 3.93, 13.138], [-0.12, 6.344, 13.208], [-6.911, 1.518, 13.157], [-2.773, 6.495, 14.03], [-1.934, 1.695, 14.095], [-6.164, 4.082, 14.0], [-4.569, 5.426, 14.166], [-3.725, 0.623, 14.184], [-0.315, 3.01, 14.152], [-3.006, 3.188, 15.094], [0.448, 5.553, 15.086], [-6.381, 0.752, 15.08], [-1.381, 0.941, 15.999], [-5.653, 3.36, 15.929], [-2.265, 5.748, 15.954], [-4.913, 5.908, 16.864], [-4.069, 1.088, 16.881], [-0.651, 3.51, 16.898], [-2.465, 2.444, 16.98], [0.967, 4.821, 17.022], [-3.291, 7.217, 17.012], [-1.75, 5.038, 17.86], [-0.828, 0.13, 17.944], [-5.131, 2.612, 17.817], [-3.496, 3.903, 18.029], [-0.079, 6.291, 18.065], [-6.864, 1.445, 18.063]]}}, {"contact_face": "(001)", "contact_strains_percent": [4.0, -2.0], "area_angstrom2": 55.4, "formula": "B84Mo48N110", "electron_barrier_eV": 3.23, "hole_barrier_eV": 2.55, "interface_energy_J_per_m2": 3.54, "k_mesh": [6, 2, 1], "largest_force_eV_per_angstrom": 0.219, "relaxation_settled": true, "thickest_mixed_layer_angstrom": 0.0, "contact_atoms": 72, "contact_atoms_over_3.6_angstrom_from_the_semiconductors": 48, "structure_from_the_learned_potential": {"lattice_angstrom": [[2.555, 3.613, 0.0], [-10.22, 7.227, 0.0], [0.648, 1.09, 34.451]], "species": ["Mo", "Mo", "N", "N", "N", "Mo", "Mo", "Mo", "Mo", "Mo", "N", "N", "Mo", "Mo", "Mo", "Mo", "Mo", "N", "N", "N", "B", "B", "N", "B", "N", "N", "N", "B", "N", "B", "B", "N", "B", "N", "N", "N", "B", "B", "N", "B", "B", "B", "N", "B", "B", "N", "N", "B", "N", "N", "B", "N", "N", "B", "B", "N", "B", "B", "N", "N", "N", "B", "B", "N", "B", "B", "N", "N", "N", "N", "N", "N", "N", "B", "B", "B", "B", "B", "B", "N", "N", "N", "N", "N", "N", "B", "B", "B", "B", "B", "B", "N", "N", "N", "N", "N", "N", "B", "B", "B", "B", "B", "B", "N", "N", "N", "N", "N", "N", "B", "B", "B", "B", "B", "B", "N", "N", "N", "N", "N", "N", "B", "B", "B", "B", "B", "B", "N", "N", "N", "N", "N", "N", "B", "B", "B", "B", "B", "B", "N", "N", "B", "B", "N", "B", "N", "B", "N", "B", "B", "N", "B", "N", "N", "B", "N", "B", "N", "N", "B", "B", "N", "B", "N", "B", "B", "N", "N", "B", "B", "N", "B", "N", "B", "N", "B", "N", "B", "N", "B", "N", "N", "B", "N", "B", "B", "N", "N", "N", "Mo", "Mo", "Mo", "Mo", "N", "Mo", "N", "Mo", "Mo", "Mo", "Mo", "Mo", "N", "N", "N", "Mo", "Mo", "Mo", "Mo", "Mo", "N", "N", "N", "Mo", "Mo", "Mo", "Mo", "Mo", "Mo", "N", "N", "N", "Mo", "Mo", "Mo", "Mo", "Mo", "Mo", "N", "N", "N", "Mo", "Mo", "Mo", "Mo", "Mo", "Mo", "N", "N", "N", "Mo", "Mo", "Mo"], "cartesian_positions_angstrom": [[-3.342, 5.715, -12.467], [-6.844, 8.064, -12.396], [-1.192, 1.551, -12.391], [-8.076, 6.298, -12.35], [-4.615, 3.91, -12.251], [-6.43, 5.019, -12.181], [0.059, 3.298, -12.168], [-9.846, 7.38, -12.154], [-2.843, 2.775, -12.09], [-5.111, 6.864, -10.6], [-7.057, 7.621, -10.442], [-3.313, 5.83, -10.403], [-8.56, 9.093, -10.415], [-1.543, 4.665, -10.384], [-1.475, 1.299, -10.325], [-5.929, 9.411, -10.264], [-4.811, 4.153, -10.077], [0.015, 3.074, -9.853], [-2.826, 2.964, -9.822], [-8.89, 8.129, -8.345], [-0.033, 3.625, -8.325], [-2.637, 3.592, -8.306], [-6.328, 4.469, -8.292], [-5.086, 7.313, -8.276], [-1.342, 4.432, -8.269], [1.279, 4.47, -8.259], [-6.32, 8.21, -8.23], [0.024, 0.131, -8.191], [-3.898, 4.446, -8.18], [-7.594, 7.438, -8.134], [-5.127, 3.666, -8.018], [-0.009, 2.682, -7.067], [-6.354, 5.444, -7.044], [-7.62, 6.361, -7.05], [-5.102, 6.325, -7.047], [-2.584, 2.656, -7.053], [1.285, 1.841, -7.035], [-1.302, 5.372, -7.034], [-7.648, 9.957, -7.044], [-1.296, 1.793, -7.039], [-3.856, 5.404, -6.997], [-6.351, 9.084, -6.992], [-2.582, 6.252, -6.981], [-0.008, 3.606, -5.755], [-2.57, 3.586, -5.749], [-6.385, 4.525, -5.754], [-8.927, 8.152, -5.759], [-5.102, 7.24, -5.738], [-1.292, 4.486, -5.749], [-1.288, 0.904, -5.749], [0.001, 0.03, -5.726], [-3.847, 4.498, -5.721], [-6.368, 8.159, -5.728], [-7.64, 7.265, -5.719], [-2.562, 7.21, -5.703], [-0.002, 2.706, -4.481], [-1.28, 1.802, -4.467], [-6.382, 5.427, -4.464], [-2.561, 2.698, -4.478], [-5.107, 6.323, -4.476], [-7.655, 6.333, -4.479], [-1.275, 5.403, -4.466], [1.282, 1.821, -4.465], [-7.652, 9.941, -4.473], [-3.838, 5.409, -4.452], [-6.373, 9.044, -4.455], [-2.56, 6.307, -4.458], [-6.387, 8.13, -3.194], [-3.832, 4.517, -3.194], [-6.387, 4.517, -3.194], [-1.278, 4.517, -3.194], [-8.942, 8.13, -3.194], [-1.278, 0.903, -3.194], [-7.665, 7.227, -3.194], [-5.11, 3.613, -3.194], [-5.11, 7.227, -3.194], [-2.555, 3.613, -3.194], [-10.22, 7.227, -3.194], [0.0, 3.613, -3.194], [-7.665, 6.323, -1.916], [-2.555, 6.323, -1.916], [-5.11, 6.323, -1.916], [-2.555, 2.71, -1.916], [-7.665, 9.936, -1.916], [0.0, 2.71, -1.916], [-6.387, 9.033, -1.916], [-3.832, 5.42, -1.916], [-6.387, 5.42, -1.916], [-1.278, 5.42, -1.916], [1.278, 1.807, -1.916], [-1.278, 1.807, -1.916], [-6.387, 8.13, -0.639], [-3.832, 4.517, -0.639], [-6.387, 4.517, -0.639], [-1.278, 4.517, -0.639], [-8.942, 8.13, -0.639], [-1.278, 0.903, -0.639], [-7.665, 7.227, -0.639], [-5.11, 3.613, -0.639], [-5.11, 7.227, -0.639], [-2.555, 3.613, -0.639], [0.0, 0.0, -0.639], [0.0, 3.613, -0.639], [-7.665, 6.323, 0.639], [-2.555, 6.323, 0.639], [-5.11, 6.323, 0.639], [-2.555, 2.71, 0.639], [-7.665, 9.936, 0.639], [0.0, 2.71, 0.639], [-6.387, 9.033, 0.639], [-3.832, 5.42, 0.639], [-6.387, 5.42, 0.639], [-1.278, 5.42, 0.639], [-8.942, 9.033, 0.639], [-1.278, 1.807, 0.639], [-6.387, 8.13, 1.916], [-3.832, 4.517, 1.916], [-6.387, 4.517, 1.916], [-1.278, 4.517, 1.916], [-8.942, 8.13, 1.916], [-1.278, 0.903, 1.916], [-7.665, 7.227, 1.916], [-5.11, 3.613, 1.916], [-5.11, 7.227, 1.916], [-2.555, 3.613, 1.916], [-10.22, 7.227, 1.916], [0.0, 3.613, 1.916], [-7.665, 6.323, 3.194], [-2.555, 6.323, 3.194], [-5.11, 6.323, 3.194], [-2.555, 2.71, 3.194], [-7.665, 9.936, 3.194], [0.0, 2.71, 3.194], [-6.387, 9.033, 3.194], [-3.832, 5.42, 3.194], [-6.387, 5.42, 3.194], [-1.278, 5.42, 3.194], [1.278, 1.807, 3.194], [-1.278, 1.807, 3.194], [-3.831, 8.113, 4.455], [-8.939, 8.14, 4.466], [0.006, 0.011, 4.458], [-5.114, 7.223, 4.444], [-6.388, 8.131, 4.469], [-7.665, 7.236, 4.46], [-3.829, 4.501, 4.474], [-5.1, 3.596, 4.466], [-1.272, 0.911, 4.479], [0.004, 3.622, 4.478], [-2.552, 3.606, 4.468], [-1.277, 4.509, 4.48], [-6.398, 5.419, 5.682], [-7.657, 9.96, 5.722], [-5.124, 6.314, 5.71], [1.294, 1.827, 5.731], [-7.664, 6.332, 5.738], [-6.387, 9.054, 5.727], [-2.56, 6.291, 5.744], [-2.559, 2.706, 5.746], [-3.843, 5.399, 5.743], [-1.271, 1.825, 5.75], [0.013, 2.723, 5.773], [-1.276, 5.409, 5.757], [-3.857, 8.073, 6.956], [-5.141, 7.233, 6.979], [0.028, 0.04, 6.996], [-8.911, 8.154, 7.007], [-6.39, 8.141, 7.025], [-2.583, 7.185, 7.023], [-7.652, 7.258, 7.026], [-3.866, 4.47, 7.047], [-2.567, 3.602, 7.042], [-1.267, 0.917, 7.062], [0.011, 3.636, 7.056], [-1.285, 4.493, 7.083], [-6.404, 5.491, 7.992], [-5.184, 6.281, 8.158], [1.348, 1.916, 8.219], [-7.606, 10.008, 8.224], [-6.378, 9.139, 8.23], [-2.636, 6.269, 8.258], [-2.57, 2.684, 8.271], [-1.266, 1.901, 8.26], [-7.609, 6.268, 8.274], [-3.927, 5.424, 8.295], [-1.328, 5.463, 8.324], [0.039, 2.695, 8.392], [-4.125, 4.837, 9.81], [-1.314, 4.952, 9.872], [-6.116, 6.056, 10.054], [0.527, 0.826, 10.077], [-2.775, 3.19, 10.318], [-2.862, 6.564, 10.362], [-4.622, 7.73, 10.368], [0.376, 3.833, 10.433], [-8.228, 9.806, 10.523], [-6.425, 8.828, 10.554], [-0.915, 2.105, 12.104], [-7.691, 7.029, 12.099], [-4.141, 4.699, 12.07], [-1.266, 5.2, 12.136], [-9.412, 8.184, 12.248], [-5.947, 5.79, 12.221], [-2.561, 3.394, 12.401], [-4.671, 7.658, 12.427], [-8.151, 9.987, 12.52], [0.385, 3.989, 14.22], [-6.392, 8.811, 14.202], [-2.989, 6.429, 14.171], [-4.33, 4.524, 14.181], [-0.935, 2.117, 14.233], [-7.756, 6.916, 14.223], [-2.492, 3.506, 14.44], [-9.326, 8.318, 14.39], [-5.896, 5.915, 14.336], [-1.27, 5.245, 16.078], [-8.105, 10.027, 16.08], [-4.679, 7.632, 16.058], [-2.882, 6.582, 16.273], [0.548, 4.189, 16.294], [-6.282, 8.989, 16.296], [-4.132, 4.825, 16.231], [-0.724, 2.401, 16.278], [-7.514, 7.231, 16.241], [-2.468, 3.572, 18.194], [-9.273, 8.38, 18.152], [-5.859, 5.954, 18.149], [-4.566, 7.802, 18.145], [-1.184, 5.38, 18.169], [-7.966, 10.223, 18.163], [-2.738, 6.771, 18.363], [0.643, 4.339, 18.371], [-6.159, 9.165, 18.377], [-4.076, 4.874, 20.081], [-0.696, 2.434, 20.008], [-7.503, 7.277, 20.001], [-5.653, 6.276, 20.166], [-2.241, 3.852, 20.243], [-9.068, 8.683, 20.192], [-4.429, 7.963, 20.234], [-1.007, 5.61, 20.248], [-7.875, 10.384, 20.248]]}, "structure_relaxed_in_r2scan": {"lattice_angstrom": [[2.555, 3.613, 0.0], [-10.22, 7.227, 0.0], [0.585, 0.931, 34.483]], "species": ["Mo", "Mo", "N", "N", "N", "Mo", "Mo", "Mo", "Mo", "Mo", "N", "N", "Mo", "Mo", "Mo", "Mo", "Mo", "N", "N", "N", "B", "B", "N", "B", "N", "N", "N", "B", "N", "B", "B", "N", "B", "N", "N", "N", "B", "B", "N", "B", "B", "B", "N", "B", "B", "N", "N", "B", "N", "N", "B", "N", "N", "B", "B", "N", "B", "B", "N", "N", "N", "B", "B", "N", "B", "B", "N", "N", "N", "N", "N", "N", "N", "B", "B", "B", "B", "B", "B", "N", "N", "N", "N", "N", "N", "B", "B", "B", "B", "B", "B", "N", "N", "N", "N", "N", "N", "B", "B", "B", "B", "B", "B", "N", "N", "N", "N", "N", "N", "B", "B", "B", "B", "B", "B", "N", "N", "N", "N", "N", "N", "B", "B", "B", "B", "B", "B", "N", "N", "N", "N", "N", "N", "B", "B", "B", "B", "B", "B", "N", "N", "B", "B", "N", "B", "N", "B", "N", "B", "B", "N", "B", "N", "N", "B", "N", "B", "N", "N", "B", "B", "N", "B", "N", "B", "B", "N", "N", "B", "B", "N", "B", "N", "B", "N", "B", "N", "B", "N", "B", "N", "N", "B", "N", "B", "B", "N", "N", "N", "Mo", "Mo", "Mo", "Mo", "N", "Mo", "N", "Mo", "Mo", "Mo", "Mo", "Mo", "N", "N", "N", "Mo", "Mo", "Mo", "Mo", "Mo", "N", "N", "N", "Mo", "Mo", "Mo", "Mo", "Mo", "Mo", "N", "N", "N", "Mo", "Mo", "Mo", "Mo", "Mo", "Mo", "N", "N", "N", "Mo", "Mo", "Mo", "Mo", "Mo", "Mo", "N", "N", "N", "Mo", "Mo", "Mo"], "cartesian_positions_angstrom": [[-3.358, 5.684, -12.501], [-6.821, 8.013, -12.396], [-1.255, 1.46, -12.41], [-8.121, 6.235, -12.386], [-4.638, 3.867, -12.292], [-6.456, 4.984, -12.24], [0.043, 3.277, -12.228], [-9.826, 7.389, -12.158], [-2.803, 2.832, -12.108], [-5.083, 6.827, -10.593], [-7.098, 7.555, -10.436], [-3.336, 5.789, -10.448], [-8.591, 9.05, -10.427], [-1.543, 4.652, -10.383], [-1.486, 1.296, -10.342], [-5.949, 9.357, -10.314], [-4.789, 4.119, -10.086], [0.026, 3.073, -9.852], [-2.796, 2.963, -9.83], [-8.903, 8.142, -8.333], [-0.034, 3.623, -8.332], [-2.646, 3.589, -8.294], [-6.344, 4.452, -8.273], [-5.093, 7.313, -8.289], [-1.351, 4.422, -8.274], [1.277, 4.478, -8.262], [-6.334, 8.223, -8.238], [0.017, 0.133, -8.195], [-3.897, 4.436, -8.176], [-7.602, 7.47, -8.108], [-5.138, 3.653, -8.035], [-0.01, 2.689, -7.059], [-6.354, 5.452, -7.072], [-7.626, 6.376, -7.051], [-5.111, 6.334, -7.044], [-2.592, 2.645, -7.049], [1.28, 1.854, -7.039], [-1.311, 5.363, -7.049], [-7.648, 9.968, -7.044], [-1.297, 1.801, -7.047], [-3.866, 5.413, -7.024], [-6.349, 9.1, -7.016], [-2.577, 6.247, -6.978], [-0.011, 3.605, -5.759], [-2.577, 3.587, -5.759], [-6.385, 4.527, -5.755], [-8.934, 8.153, -5.753], [-5.102, 7.244, -5.757], [-1.294, 4.482, -5.748], [-1.285, 0.9, -5.746], [-0.002, 0.029, -5.738], [-3.851, 4.498, -5.728], [-6.369, 8.171, -5.731], [-7.641, 7.273, -5.729], [-2.563, 7.211, -5.716], [-0.002, 2.707, -4.476], [-1.285, 1.803, -4.472], [-6.381, 5.427, -4.476], [-2.563, 2.698, -4.476], [-5.108, 6.33, -4.477], [-7.657, 6.34, -4.478], [-1.284, 5.406, -4.473], [1.277, 1.818, -4.468], [-7.663, 9.949, -4.473], [-3.838, 5.41, -4.467], [-6.38, 9.05, -4.461], [-2.562, 6.313, -4.459], [-6.387, 8.13, -3.194], [-3.832, 4.517, -3.194], [-6.387, 4.517, -3.194], [-1.278, 4.517, -3.194], [-8.942, 8.13, -3.194], [-1.278, 0.903, -3.194], [-7.665, 7.227, -3.194], [-5.11, 3.613, -3.194], [-5.11, 7.227, -3.194], [-2.555, 3.613, -3.194], [-10.22, 7.227, -3.194], [0.0, 3.613, -3.194], [-7.665, 6.323, -1.916], [-2.555, 6.323, -1.916], [-5.11, 6.323, -1.916], [-2.555, 2.71, -1.916], [-7.665, 9.936, -1.916], [0.0, 2.71, -1.916], [-6.387, 9.033, -1.916], [-3.832, 5.42, -1.916], [-6.387, 5.42, -1.916], [-1.278, 5.42, -1.916], [1.278, 1.807, -1.916], [-1.278, 1.807, -1.916], [-6.387, 8.13, -0.639], [-3.832, 4.517, -0.639], [-6.387, 4.517, -0.639], [-1.278, 4.517, -0.639], [-8.942, 8.13, -0.639], [-1.278, 0.903, -0.639], [-7.665, 7.227, -0.639], [-5.11, 3.613, -0.639], [-5.11, 7.227, -0.639], [-2.555, 3.613, -0.639], [0.0, 0.0, -0.639], [0.0, 3.613, -0.639], [-7.665, 6.323, 0.639], [-2.555, 6.323, 0.639], [-5.11, 6.323, 0.639], [-2.555, 2.71, 0.639], [-7.665, 9.936, 0.639], [0.0, 2.71, 0.639], [-6.387, 9.033, 0.639], [-3.832, 5.42, 0.639], [-6.387, 5.42, 0.639], [-1.278, 5.42, 0.639], [-8.942, 9.033, 0.639], [-1.278, 1.807, 0.639], [-6.387, 8.13, 1.916], [-3.832, 4.517, 1.916], [-6.387, 4.517, 1.916], [-1.278, 4.517, 1.916], [-8.942, 8.13, 1.916], [-1.278, 0.903, 1.916], [-7.665, 7.227, 1.916], [-5.11, 3.613, 1.916], [-5.11, 7.227, 1.916], [-2.555, 3.613, 1.916], [-10.22, 7.227, 1.916], [0.0, 3.613, 1.916], [-7.665, 6.323, 3.194], [-2.555, 6.323, 3.194], [-5.11, 6.323, 3.194], [-2.555, 2.71, 3.194], [-7.665, 9.936, 3.194], [0.0, 2.71, 3.194], [-6.387, 9.033, 3.194], [-3.832, 5.42, 3.194], [-6.387, 5.42, 3.194], [-1.278, 5.42, 3.194], [1.278, 1.807, 3.194], [-1.278, 1.807, 3.194], [-3.839, 8.122, 4.457], [-8.94, 8.143, 4.471], [0.002, 0.014, 4.465], [-5.114, 7.219, 4.46], [-6.39, 8.134, 4.468], [-7.668, 7.234, 4.468], [-3.836, 4.511, 4.48], [-5.111, 3.603, 4.473], [-1.274, 0.916, 4.48], [0.001, 3.625, 4.477], [-2.554, 3.615, 4.474], [-1.275, 4.522, 4.485], [-6.394, 5.407, 5.711], [-7.658, 9.965, 5.734], [-5.127, 6.31, 5.719], [1.289, 1.836, 5.747], [-7.668, 6.326, 5.746], [-6.395, 9.053, 5.724], [-2.56, 6.3, 5.749], [-2.553, 2.718, 5.753], [-3.844, 5.405, 5.761], [-1.271, 1.835, 5.752], [0.009, 2.734, 5.764], [-1.275, 5.42, 5.773], [-3.85, 8.065, 6.974], [-5.135, 7.221, 7.004], [0.035, 0.044, 7.032], [-8.914, 8.16, 7.023], [-6.396, 8.122, 7.017], [-2.576, 7.19, 7.045], [-7.667, 7.256, 7.039], [-3.862, 4.479, 7.055], [-2.565, 3.627, 7.054], [-1.253, 0.925, 7.067], [0.015, 3.648, 7.076], [-1.278, 4.507, 7.073], [-6.403, 5.46, 8.048], [-5.18, 6.278, 8.168], [1.328, 1.893, 8.28], [-7.587, 9.97, 8.255], [-6.373, 9.149, 8.124], [-2.62, 6.266, 8.272], [-2.552, 2.697, 8.271], [-1.252, 1.961, 8.206], [-7.636, 6.228, 8.279], [-3.918, 5.435, 8.303], [-1.304, 5.461, 8.338], [0.039, 2.727, 8.357], [-4.077, 4.85, 9.827], [-1.253, 4.955, 9.877], [-6.059, 6.041, 10.084], [0.71, 0.712, 10.198], [-2.754, 3.208, 10.344], [-2.796, 6.576, 10.368], [-4.602, 7.735, 10.437], [0.418, 3.843, 10.483], [-8.201, 9.795, 10.603], [-6.303, 8.924, 10.609], [-0.851, 2.051, 12.101], [-7.609, 7.047, 12.177], [-4.046, 4.761, 12.101], [-1.198, 5.246, 12.242], [-9.324, 8.236, 12.366], [-5.845, 5.858, 12.274], [-2.445, 3.435, 12.385], [-4.607, 7.672, 12.474], [-8.044, 9.995, 12.594], [0.456, 4.011, 14.236], [-6.278, 8.84, 14.227], [-2.872, 6.474, 14.179], [-4.178, 4.615, 14.21], [-0.811, 2.206, 14.231], [-7.642, 6.971, 14.285], [-2.464, 3.453, 14.467], [-9.274, 8.298, 14.466], [-5.878, 5.838, 14.402], [-1.195, 5.256, 16.142], [-8.035, 10.05, 16.132], [-4.585, 7.655, 16.119], [-2.858, 6.499, 16.286], [0.582, 4.151, 16.32], [-6.252, 8.955, 16.305], [-4.112, 4.733, 16.304], [-0.721, 2.357, 16.326], [-7.49, 7.153, 16.353], [-2.444, 3.521, 18.174], [-9.231, 8.333, 18.135], [-5.829, 5.894, 18.083], [-4.537, 7.748, 18.195], [-1.141, 5.326, 18.213], [-7.945, 10.172, 18.207], [-2.794, 6.585, 18.371], [0.61, 4.198, 18.389], [-6.209, 9.019, 18.374], [-4.089, 4.772, 20.085], [-0.704, 2.336, 20.007], [-7.501, 7.184, 19.989], [-5.775, 6.021, 20.154], [-2.363, 3.565, 20.274], [-9.195, 8.403, 20.229], [-4.527, 7.757, 20.282], [-1.068, 5.397, 20.316], [-7.954, 10.17, 20.305]]}}, {"contact_face": "(101)", "contact_strains_percent": [3.2, -6.6], "area_angstrom2": 55.4, "formula": "B78Mo42N104", "electron_barrier_eV": 3.44, "hole_barrier_eV": 2.34, "interface_energy_J_per_m2": 2.8, "rough_electron_barriers_at_the_semiconductors_upper_and_lower_faces_from_the_field_in_its_middle_eV": [3.94, 2.95], "k_mesh": [6, 4, 1], "largest_force_eV_per_angstrom": 0.242, "relaxation_settled": true, "thickest_mixed_layer_angstrom": 0.0, "contact_atoms": 66, "contact_atoms_over_3.6_angstrom_from_the_semiconductors": 40, "structure_from_the_learned_potential": {"lattice_angstrom": [[5.11, 0.0, 0.0], [0.0, 10.84, 0.0], [1.119, -3.685, 31.425]], "species": ["Mo", "Mo", "Mo", "Mo", "Mo", "Mo", "Mo", "Mo", "N", "N", "N", "Mo", "Mo", "Mo", "Mo", "N", "N", "N", "N", "B", "N", "B", "B", "N", "N", "N", "N", "B", "B", "B", "B", "N", "B", "N", "B", "N", "N", "N", "B", "N", "B", "B", "B", "N", "N", "B", "B", "N", "B", "N", "N", "N", "B", "B", "B", "N", "B", "B", "N", "N", "N", "B", "N", "B", "N", "B", "N", "N", "N", "N", "N", "N", "B", "B", "B", "B", "B", "B", "N", "N", "N", "N", "N", "N", "B", "B", "B", "B", "B", "B", "N", "N", "N", "N", "N", "N", "B", "B", "B", "B", "B", "B", "N", "N", "N", "N", "N", "N", "B", "B", "B", "B", "B", "B", "N", "N", "N", "N", "N", "N", "B", "B", "B", "B", "B", "B", "N", "N", "N", "N", "N", "N", "B", "B", "B", "B", "B", "B", "B", "B", "B", "N", "N", "N", "N", "B", "N", "N", "B", "B", "B", "N", "N", "N", "N", "B", "N", "N", "B", "B", "B", "B", "B", "B", "B", "N", "N", "N", "N", "B", "N", "N", "B", "B", "N", "N", "N", "Mo", "Mo", "Mo", "N", "N", "Mo", "N", "Mo", "Mo", "N", "N", "Mo", "Mo", "Mo", "Mo", "Mo", "Mo", "N", "N", "N", "Mo", "Mo", "Mo", "Mo", "Mo", "Mo", "N", "N", "N", "Mo", "Mo", "Mo", "Mo", "Mo", "Mo", "N", "N", "N", "Mo", "Mo", "Mo", "Mo", "Mo", "Mo", "N", "N", "N"], "cartesian_positions_angstrom": [[4.91, 5.363, -12.933], [3.197, 1.772, -12.886], [1.488, 8.993, -12.805], [3.929, 10.138, -11.844], [0.638, 2.879, -11.841], [2.341, 6.438, -11.784], [4.885, 7.563, -11.167], [1.363, 0.37, -11.061], [4.159, 5.712, -11.04], [2.316, 2.155, -10.956], [0.51, 9.389, -10.907], [3.37, 3.883, -10.975], [4.031, 1.432, -10.229], [2.233, 8.489, -10.207], [0.798, 5.186, -10.181], [2.899, 10.423, -9.878], [5.038, 3.18, -9.845], [2.172, 6.525, -9.659], [3.788, 8.018, -8.372], [2.622, 0.046, -8.346], [1.297, 0.83, -8.326], [5.092, 3.632, -8.302], [2.507, 7.137, -8.27], [3.816, 4.479, -8.248], [1.271, 8.108, -8.246], [1.274, 4.47, -8.228], [3.883, 0.904, -8.196], [5.091, 7.381, -8.128], [2.566, 3.796, -8.043], [0.05, 0.178, -8.026], [3.82, 9.008, -7.079], [2.573, 9.906, -7.086], [1.286, 1.796, -7.063], [5.112, 9.903, -7.055], [1.294, 9.028, -7.038], [5.098, 6.314, -7.042], [5.12, 2.69, -7.041], [2.552, 2.688, -7.045], [3.822, 5.411, -7.026], [2.539, 6.278, -7.003], [1.264, 5.415, -6.994], [3.849, 1.828, -6.993], [2.565, -0.017, -5.767], [3.83, 8.12, -5.764], [1.287, 0.885, -5.763], [5.113, 3.602, -5.74], [2.552, 7.215, -5.74], [1.283, 8.129, -5.739], [5.11, 7.237, -5.727], [3.833, 0.896, -5.734], [3.832, 4.505, -5.734], [1.27, 4.506, -5.726], [5.112, 0.001, -5.718], [2.551, 3.612, -5.714], [3.834, 9.027, -4.473], [2.56, 9.929, -4.487], [1.272, 1.795, -4.471], [1.281, 9.03, -4.466], [2.551, 6.319, -4.469], [0.001, 2.701, -4.474], [5.109, 9.932, -4.476], [3.832, 5.42, -4.462], [5.106, 6.326, -4.474], [3.832, 1.804, -4.462], [2.545, 2.701, -4.471], [1.272, 5.42, -4.46], [3.832, 4.517, -3.194], [3.832, 8.13, -3.194], [3.832, 0.903, -3.194], [1.278, 4.517, -3.194], [1.278, 8.13, -3.194], [1.278, 0.903, -3.194], [0.0, 7.227, -3.194], [0.0, 0.0, -3.194], [0.0, 3.613, -3.194], [2.555, 7.227, -3.194], [2.555, 0.0, -3.194], [2.555, 3.613, -3.194], [0.0, 6.323, -1.916], [0.0, 9.936, -1.916], [0.0, 2.71, -1.916], [2.555, 6.323, -1.916], [2.555, 9.936, -1.916], [2.555, 2.71, -1.916], [1.278, 9.033, -1.916], [1.278, 1.807, -1.916], [1.278, 5.42, -1.916], [3.832, 9.033, -1.916], [3.832, 1.807, -1.916], [3.832, 5.42, -1.916], [1.278, 8.13, -0.639], [1.278, 0.903, -0.639], [1.278, 4.517, -0.639], [3.832, 8.13, -0.639], [3.832, 0.903, -0.639], [3.832, 4.517, -0.639], [2.555, 0.0, -0.639], [2.555, 3.613, -0.639], [2.555, 7.227, -0.639], [5.11, 0.0, -0.639], [5.11, 3.613, -0.639], [5.11, 7.227, -0.639], [2.555, 9.936, 0.639], [2.555, 2.71, 0.639], [2.555, 6.323, 0.639], [0.0, 9.936, 0.639], [0.0, 2.71, 0.639], [0.0, 6.323, 0.639], [3.832, 1.807, 0.639], [3.832, 5.42, 0.639], [3.832, 9.033, 0.639], [1.278, 1.807, 0.639], [1.278, 5.42, 0.639], [1.278, 9.033, 0.639], [3.832, 0.903, 1.916], [3.832, 4.517, 1.916], [3.832, 8.13, 1.916], [1.278, 0.903, 1.916], [1.278, 4.517, 1.916], [1.278, 8.13, 1.916], [0.0, 3.613, 1.916], [0.0, 7.227, 1.916], [0.0, 0.0, 1.916], [2.555, 3.613, 1.916], [2.555, 7.227, 1.916], [2.555, 0.0, 1.916], [0.0, 2.71, 3.194], [0.0, 6.323, 3.194], [0.0, 9.936, 3.194], [2.555, 2.71, 3.194], [2.555, 6.323, 3.194], [2.555, 9.936, 3.194], [1.278, 5.42, 3.194], [1.278, 9.033, 3.194], [1.278, 1.807, 3.194], [3.832, 5.42, 3.194], [3.832, 9.033, 3.194], [3.832, 1.807, 3.194], [5.107, 7.225, 4.431], [2.553, 7.229, 4.437], [0.004, 0.028, 4.446], [3.831, 0.912, 4.458], [1.275, 8.124, 4.452], [3.835, 8.131, 4.45], [1.276, 4.505, 4.477], [2.561, 0.014, 4.464], [3.826, 4.51, 4.485], [1.28, 0.91, 4.477], [2.553, 3.606, 4.481], [5.106, 3.605, 4.491], [3.85, 9.06, 5.721], [2.57, 9.914, 5.731], [5.104, 6.288, 5.737], [2.548, 6.309, 5.746], [0.024, 9.924, 5.755], [1.303, 9.049, 5.739], [5.102, 2.728, 5.781], [2.54, 2.712, 5.781], [1.26, 5.394, 5.788], [3.809, 5.404, 5.791], [3.829, 1.822, 5.797], [1.279, 1.828, 5.796], [0.052, 7.38, 6.709], [2.569, 7.39, 6.765], [5.107, 0.189, 6.807], [3.847, 0.837, 6.935], [3.895, 8.07, 6.96], [1.302, 8.049, 6.973], [1.294, 0.853, 7.039], [2.491, 3.678, 7.044], [1.244, 4.568, 7.052], [3.756, 4.557, 7.056], [2.61, -0.004, 7.044], [5.042, 3.713, 7.122], [2.757, 9.913, 8.302], [4.92, 2.762, 8.313], [2.373, 3.096, 8.456], [4.139, 8.9, 9.074], [2.726, 5.09, 9.085], [1.077, 1.666, 9.165], [3.568, 6.96, 9.21], [0.178, 10.662, 9.22], [3.716, 2.696, 9.871], [0.974, 8.135, 9.966], [1.909, 9.944, 10.101], [0.244, 6.304, 10.179], [4.468, 4.541, 10.123], [2.847, 0.91, 10.144], [2.658, 7.424, 10.922], [4.515, 0.2, 11.025], [1.082, 3.823, 11.019], [3.439, 4.856, 11.873], [0.153, 8.518, 11.919], [1.855, 1.32, 11.949], [0.144, 4.173, 12.874], [1.869, 7.769, 12.946], [3.578, 0.541, 12.972], [4.216, 2.45, 12.895], [0.81, 6.057, 12.758], [2.526, 9.674, 12.806], [1.901, 3.448, 13.88], [3.616, 7.044, 13.873], [0.241, 10.658, 13.846], [0.842, 1.733, 13.829], [2.516, 5.354, 13.799], [4.251, 8.958, 13.782], [4.264, 4.592, 14.767], [0.867, 8.188, 14.74], [2.61, 0.994, 14.752], [5.25, 2.03, 15.78], [1.851, 5.636, 15.768], [3.565, 9.244, 15.756], [3.587, 4.886, 16.756], [5.308, 8.487, 16.727], [1.927, 1.253, 16.703], [2.539, 3.175, 16.599], [4.239, 6.782, 16.594], [0.842, 10.388, 16.587], [5.359, 4.155, 17.672], [1.926, 7.781, 17.724], [3.686, 0.527, 17.633], [4.24, 2.465, 17.636], [0.842, 6.076, 17.644], [2.568, 9.687, 17.596]]}, "structure_relaxed_in_r2scan": {"lattice_angstrom": [[5.11, 0.0, 0.0], [0.0, 10.84, 0.0], [0.886, -3.626, 31.465]], "species": ["Mo", "Mo", "Mo", "Mo", "Mo", "Mo", "Mo", "Mo", "N", "N", "N", "Mo", "Mo", "Mo", "Mo", "N", "N", "N", "N", "B", "N", "B", "B", "N", "N", "N", "N", "B", "B", "B", "B", "N", "B", "N", "B", "N", "N", "N", "B", "N", "B", "B", "B", "N", "N", "B", "B", "N", "B", "N", "N", "N", "B", "B", "B", "N", "B", "B", "N", "N", "N", "B", "N", "B", "N", "B", "N", "N", "N", "N", "N", "N", "B", "B", "B", "B", "B", "B", "N", "N", "N", "N", "N", "N", "B", "B", "B", "B", "B", "B", "N", "N", "N", "N", "N", "N", "B", "B", "B", "B", "B", "B", "N", "N", "N", "N", "N", "N", "B", "B", "B", "B", "B", "B", "N", "N", "N", "N", "N", "N", "B", "B", "B", "B", "B", "B", "N", "N", "N", "N", "N", "N", "B", "B", "B", "B", "B", "B", "B", "B", "B", "N", "N", "N", "N", "B", "N", "N", "B", "B", "B", "N", "N", "N", "N", "B", "N", "N", "B", "B", "B", "B", "B", "B", "B", "N", "N", "N", "N", "B", "N", "N", "B", "B", "N", "N", "N", "Mo", "Mo", "Mo", "N", "N", "Mo", "N", "Mo", "Mo", "N", "N", "Mo", "Mo", "Mo", "Mo", "Mo", "Mo", "N", "N", "N", "Mo", "Mo", "Mo", "Mo", "Mo", "Mo", "N", "N", "N", "Mo", "Mo", "Mo", "Mo", "Mo", "Mo", "N", "N", "N", "Mo", "Mo", "Mo", "Mo", "Mo", "Mo", "N", "N", "N"], "cartesian_positions_angstrom": [[4.947, 5.342, -12.912], [3.233, 1.757, -12.921], [1.529, 8.959, -12.806], [3.808, 10.154, -11.835], [0.525, 2.894, -11.855], [2.337, 6.426, -11.752], [4.811, 7.589, -11.158], [1.321, 0.364, -10.998], [4.142, 5.712, -11.059], [2.253, 2.189, -11.011], [0.461, 9.41, -10.954], [3.336, 3.858, -10.975], [3.942, 1.481, -10.202], [2.183, 8.522, -10.181], [0.74, 5.248, -10.131], [2.874, 10.435, -9.875], [5.027, 3.204, -9.851], [2.182, 6.543, -9.654], [3.787, 8.044, -8.358], [2.617, 0.052, -8.33], [1.287, 0.826, -8.336], [5.084, 3.655, -8.304], [2.506, 7.169, -8.274], [3.82, 4.495, -8.239], [1.257, 8.122, -8.23], [1.272, 4.477, -8.23], [3.889, 0.898, -8.19], [5.09, 7.356, -8.189], [2.571, 3.789, -8.091], [0.047, 0.16, -8.03], [3.81, 9.011, -7.087], [2.568, 9.914, -7.074], [1.281, 1.809, -7.073], [5.11, 9.904, -7.045], [1.291, 9.033, -7.035], [5.099, 6.32, -7.043], [5.122, 2.693, -7.044], [2.555, 2.694, -7.049], [3.821, 5.43, -7.033], [2.537, 6.293, -7.005], [1.265, 5.425, -7.01], [3.852, 1.834, -6.999], [2.564, -0.001, -5.769], [3.83, 8.126, -5.764], [1.279, 0.896, -5.762], [5.111, 3.612, -5.75], [2.55, 7.222, -5.747], [1.278, 8.131, -5.733], [5.106, 7.236, -5.742], [3.838, 0.908, -5.728], [3.834, 4.516, -5.732], [1.272, 4.511, -5.732], [5.108, 0.002, -5.723], [2.556, 3.624, -5.722], [3.827, 9.031, -4.479], [2.556, 9.94, -4.487], [1.279, 1.802, -4.473], [1.282, 9.032, -4.468], [2.553, 6.323, -4.468], [0.003, 2.705, -4.476], [5.109, 9.934, -4.474], [3.833, 5.422, -4.463], [5.11, 6.325, -4.473], [3.834, 1.806, -4.459], [2.554, 2.707, -4.472], [1.276, 5.42, -4.463], [3.832, 4.517, -3.194], [3.832, 8.13, -3.194], [3.832, 0.903, -3.194], [1.278, 4.517, -3.194], [1.278, 8.13, -3.194], [1.278, 0.903, -3.194], [0.0, 7.227, -3.194], [0.0, 0.0, -3.194], [0.0, 3.613, -3.194], [2.555, 7.227, -3.194], [2.555, 0.0, -3.194], [2.555, 3.613, -3.194], [0.0, 6.323, -1.916], [0.0, 9.936, -1.916], [0.0, 2.71, -1.916], [2.555, 6.323, -1.916], [2.555, 9.936, -1.916], [2.555, 2.71, -1.916], [1.278, 9.033, -1.916], [1.278, 1.807, -1.916], [1.278, 5.42, -1.916], [3.832, 9.033, -1.916], [3.832, 1.807, -1.916], [3.832, 5.42, -1.916], [1.278, 8.13, -0.639], [1.278, 0.903, -0.639], [1.278, 4.517, -0.639], [3.832, 8.13, -0.639], [3.832, 0.903, -0.639], [3.832, 4.517, -0.639], [2.555, 0.0, -0.639], [2.555, 3.613, -0.639], [2.555, 7.227, -0.639], [5.11, 0.0, -0.639], [5.11, 3.613, -0.639], [5.11, 7.227, -0.639], [2.555, 9.936, 0.639], [2.555, 2.71, 0.639], [2.555, 6.323, 0.639], [0.0, 9.936, 0.639], [0.0, 2.71, 0.639], [0.0, 6.323, 0.639], [3.832, 1.807, 0.639], [3.832, 5.42, 0.639], [3.832, 9.033, 0.639], [1.278, 1.807, 0.639], [1.278, 5.42, 0.639], [1.278, 9.033, 0.639], [3.832, 0.903, 1.916], [3.832, 4.517, 1.916], [3.832, 8.13, 1.916], [1.278, 0.903, 1.916], [1.278, 4.517, 1.916], [1.278, 8.13, 1.916], [0.0, 3.613, 1.916], [0.0, 7.227, 1.916], [0.0, 0.0, 1.916], [2.555, 3.613, 1.916], [2.555, 7.227, 1.916], [2.555, 0.0, 1.916], [0.0, 2.71, 3.194], [0.0, 6.323, 3.194], [0.0, 9.936, 3.194], [2.555, 2.71, 3.194], [2.555, 6.323, 3.194], [2.555, 9.936, 3.194], [1.278, 5.42, 3.194], [1.278, 9.033, 3.194], [1.278, 1.807, 3.194], [3.832, 5.42, 3.194], [3.832, 9.033, 3.194], [3.832, 1.807, 3.194], [5.11, 7.23, 4.436], [2.554, 7.235, 4.44], [-0.0, 0.025, 4.45], [3.833, 0.911, 4.457], [1.276, 8.129, 4.453], [3.838, 8.134, 4.456], [1.277, 4.521, 4.478], [2.559, 0.01, 4.476], [3.827, 4.518, 4.479], [1.276, 0.909, 4.478], [2.55, 3.61, 4.488], [5.108, 3.612, 4.496], [3.842, 9.067, 5.733], [2.559, 9.91, 5.745], [5.106, 6.302, 5.74], [2.556, 6.326, 5.747], [0.016, 9.926, 5.764], [1.294, 9.05, 5.758], [5.103, 2.734, 5.781], [2.542, 2.71, 5.774], [1.273, 5.415, 5.792], [3.811, 5.416, 5.79], [3.823, 1.826, 5.8], [1.279, 1.835, 5.803], [0.042, 7.377, 6.731], [2.562, 7.389, 6.782], [5.098, 0.182, 6.824], [3.838, 0.844, 6.954], [3.883, 8.077, 6.979], [1.291, 8.051, 6.992], [1.284, 0.852, 7.04], [2.513, 3.668, 7.03], [1.266, 4.568, 7.05], [3.768, 4.565, 7.046], [2.599, -0.003, 7.041], [5.056, 3.722, 7.096], [2.737, 9.934, 8.315], [4.971, 2.807, 8.289], [2.427, 3.051, 8.437], [4.104, 8.926, 9.072], [2.694, 5.054, 9.106], [1.073, 1.653, 9.153], [3.559, 6.928, 9.267], [0.188, 10.62, 9.222], [3.804, 2.63, 9.787], [0.948, 8.104, 10.061], [1.911, 9.885, 10.145], [0.204, 6.264, 10.231], [4.374, 4.472, 10.257], [2.799, 0.926, 10.264], [2.677, 7.364, 10.988], [4.53, 0.16, 11.065], [1.017, 3.794, 11.18], [3.325, 4.895, 11.916], [-0.038, 8.54, 11.925], [1.676, 1.348, 11.943], [-0.003, 4.175, 12.956], [1.678, 7.81, 12.987], [3.414, 0.564, 12.948], [4.014, 2.477, 12.996], [0.646, 6.09, 12.821], [2.31, 9.715, 12.873], [1.768, 3.467, 13.951], [3.468, 7.054, 13.837], [0.062, 10.683, 13.886], [0.689, 1.754, 13.899], [2.296, 5.411, 13.945], [4.03, 8.991, 13.838], [4.096, 4.628, 14.828], [0.665, 8.211, 14.799], [2.479, 0.993, 14.837], [5.036, 2.075, 15.818], [1.655, 5.686, 15.874], [3.342, 9.276, 15.82], [3.451, 4.896, 16.794], [5.16, 8.501, 16.764], [1.734, 1.282, 16.739], [2.323, 3.217, 16.683], [4.007, 6.83, 16.702], [0.607, 10.436, 16.637], [5.177, 4.195, 17.751], [1.748, 7.806, 17.819], [3.486, 0.57, 17.69], [4.047, 2.5, 17.713], [0.623, 6.126, 17.756], [2.345, 9.731, 17.672]]}}], "notes_on_the_results": {"notes": ["the search could add or remove atoms at the chemical potentials given, as if from a reservoir, and the interface energy includes what that gained; had the two crystals been their only source, with pure elements left over, the same cells would give 3.58 J/m², or less if those elements reacted in turn", "the learned potential has this contact's own cell up to 4% from r²SCAN's, so its choice of cells, and the strain energy that the interface energy rests on, are less sure"]}, "run_times": ["structure search with the learned potential PET-MAD, 3 runs (211 to 242 atoms): 1,016 to 1,511 s each on 16 vCPUs (AMD EPYC, Intel Xeon).", "r²SCAN relaxation in our DFT code, 3 runs (211 to 242 atoms): 703 to 2,461 s each on 16 vCPUs (Intel Xeon).", "r²SCAN single point in our DFT code (211 atoms): 952 s on 16 vCPUs (Intel Xeon).", "r²SCAN single point in our DFT code, 2 runs (224 to 242 atoms): 171 to 246 s each on 16 vCPUs (Intel Xeon)."]}